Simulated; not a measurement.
{"formula": "Fe5Sn", "space_group": "Cmmm", "property": "Bader charges", "method": {"name": "r²SCAN, with Bader's analysis of the density", "program": "our DFT code", "known_error": "In our tests on over 100 crystals, our DFT code's and VASP's mean charges of an element differed by 0.01 e in the median, and by about 0.3 e at most, in perchlorates, where our DFT code's match a calculation with all the electrons."}, "notes": ["Sites are numbered by element in the order of the structure's list, and are given only where an element's atoms differ by 0.05 e or more.", "A Bader charge is not an oxidation state: in a salt it's usually smaller, and in an alloy it also counts how the atoms share the space.", "Our own script averages the atoms' charges, and gives any maximum of the density on a bond between two like atoms of a non-metal or metalloid to those atoms.", "Electrons between the atoms, as in an electride, count as an atom's unless the density has a maximum there.", "The values leave out spin–orbit coupling.", "The remaining notes are on the crystal's structure and ground state.", "r²SCAN puts the magnetic metals Cr, Fe and Co too low in energy beside many of their compounds, so one that has been made can seem unstable, most of all where that element is among its competing phases. r²SCAN puts grey tin, the reference for Sn, about 0.1 eV per atom too far below white tin, the metal (against the real difference in Mehl et al., arXiv:2010.07168). So a metal's formation energy can be about 0.1 eV too high for each Sn atom, as our fit to measured intermetallics also finds, with a wide scatter. That changes its energy above the hull only where elemental Sn is a competing phase.", "r²SCAN can give a metal moments that are too large, or that the real one lacks, and can choose the wrong order."], "structure": {"cell": {"a": 4.204, "b": 8.873, "c": 4.238}, "sites": [["Fe", "2a", 0, 0, 0], ["Fe", "4i", 0, 0.3229, 0], ["Fe", "4j", 0, 0.1778, 0.5], ["Sn", "2c", 0.5, 0, 0.5]], "relaxed_in": "r²SCAN", "starting_structure": "a calculated one from the Alexandria database"}, "values": {"mean_charges_e": {"Fe": 0.02, "Sn": -0.09}, "charges_of_unlike_sites_e": {"Fe1": 0.11, "Fe2": 0.02, "Fe3": -0.03}, "mean_basin_volumes_Å3": {"Fe": 12.3, "Sn": 17.5}}, "ground_state": {"method": "r²SCAN", "program": "our DFT code", "energy_above_hull_meV_per_atom": 54, "magnetic_order": "ferromagnetic"}, "run_times": {"this_property": ["Our DFT code, r²SCAN single point with Bader charges (6 atoms, 1,152 k-points, spin-polarised): 1.8 min on 4 vCPUs (AMD EPYC)."]}}